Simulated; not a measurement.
{"formula": "Ag2SiSe3", "space_group": "P2_1/c", "property": "self-trapping of a carrier as a small polaron", "of": {"carrier": "electron"}, "method": {"name": "r²SCAN supercell at one k-point, searched from several distortions in PBEsol, with the carrier's self-interaction avoided by taking its energy from an orbital of the distorted, neutral cell and its forces from a run with a twentieth of it, and corrected for the cell's size", "program": "VASP 6.6.1, with our DFT code for the permittivities, and pydefect 0.10.1 for the correction", "known_error": "In 34 cases in oxides and halides, of which only three were free holes, it agreed with measurement on whether a carrier traps itself."}, "notes": ["A starting distortion around a single atom was calculated for Ag and Si, and for no other element.", "Only a few of the crystal's bonds and sites were distorted, so a trap elsewhere isn't ruled out.", "The remaining notes are on the crystal's structure and ground state.", "r²SCAN puts Cu's and Ag's filled d levels too high, so such a compound's gap is typically 0.6 to 1.1 eV too narrow, and can close."], "values": {"trapping_energy_eV": 0.0}, "structure": {"cell": {"a": 6.865, "b": 6.967, "c": 13.838, "beta": 117.86}, "sites": [["Ag", "4e", 0.013, 0.1344, 0.3654], ["Ag", "4e", 0.266, 0.5412, 0.7605], ["Si", "4e", 0.341, 0.6551, 0.4993], ["Se", "4e", 0.0387, 0.7473, 0.8476], ["Se", "4e", 0.3448, 0.1772, 0.0239], ["Se", "4e", 0.3874, 0.6964, 0.1523]], "relaxed_in": "r²SCAN", "starting_structure": "a guess, made by putting other elements into another crystal's structure, and relaxing or resizing it with learned potentials"}, "ground_state": {"method": "r²SCAN", "program": "our DFT code", "energy_above_hull_meV_per_atom": 18, "magnetic_order": "none"}, "notes_on_the_results": {"notes": ["The supercell has 48 atoms, and its images lie 9.8 Å apart. In that cell, at one mean-value k-point, away from Γ, VASP relaxed four starting distortions with PBEsol, in which none bound the electron, and then the likeliest that hadn't stayed localised with r²SCAN. In r²SCAN, at that k-point, the undistorted cell's lowest empty orbital is 49% on Se, 42% on Ag and 9% on Si, counting only what lies within spheres about the atoms, which would miss much of it if it is s-like.", "No self-trapped electron was found. Held on and around one Si (one with 4 Se neighbours), it costs 0.9 eV more than a free one in PBEsol. From the likeliest other starting structure it spread too far to count as localised in both functionals, even when the forces that it exerts on the atoms were artificially increased. So the trapping energy is given as 0. A large polaron, wider than the cell, isn't ruled out.", "The remaining notes are on the crystal's structure and ground state.", "An estimate puts this formula's other structure higher. It rests on a stored DFT result in our DFT code's r²SCAN+rVV10, shifted by a fit to the scale of our DFT code's r²SCAN. Only the shift depends on a structure that a learned potential relaxed."]}, "run_times": {"this_property": ["Our DFT code, r²SCAN single point (24 atoms, 18 k-points): 22 s on 4 vCPUs (AMD EPYC).", "Our DFT code, r²SCAN DFPT Γ-point phonons, permittivity and Born charges with their ground state (24 atoms, 48 k-points, further k-points of its own for the field's response): 8.9 min on 16 vCPUs (AMD EPYC).", "pydefect, finite-size charge corrections: 2 s on 4 vCPUs (AMD EPYC)."]}}